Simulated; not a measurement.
{"formula": "Mo3Ge", "space_group": "Pm-3n", "property": "surface energy and work function", "of": {"face": "(1 1 0)", "termination": "half a plane of Ge, with Mo at 0.87 Å beneath it as cut"}, "method": {"name": "r²SCAN on a slab", "program": "dft", "known_error": "In our r²SCAN tests, work functions were 0.2 eV too low on average and up to 0.7 (37 faces of 16 crystals), and five elements' mean surface energies within 21% of measurement; compounds' are untested."}, "notes": ["The surface stress is rough: in our test on one face of a metal, it went from 0.8 to 1.9 N/m with the mesh and the thickness.", "The cut leaves half of one plane on each side, and a face that ends in a whole plane can have very different values.", "The slab is bare and stoichiometric. A learned potential (PET-OMat) chose its cut and starting positions, from which r²SCAN relaxed it. A reconstruction may have been missed, and no other thickness was tried."], "values": {"surface_energy_J_per_m2": 2.48, "work_function_eV": 4.56, "tensile_surface_stress_averaged_over_directions_N_per_m": 3.6, "outer_atoms_move_out_from_slab_middle_A": {"Ge": -0.12}}, "structure": {"cell": {"a": 4.934}, "sites": [["Mo", "6c", 0.25, 0, 0.5], ["Ge", "2a", 0, 0, 0]], "relaxed_in": "r²SCAN", "starting_structure": "a calculated one from the Materials Project", "slab": {"atoms": 24, "thickness_A": 10.5, "surface_cell": {"a": 4.93, "b": 6.98, "gamma": 90.0}}}, "ground_state": {"method": "r²SCAN", "program": "dft", "energy_above_hull_meV_per_atom": 0, "magnetic_order": "none"}, "notes_on_the_results": {"notes": ["The cut breaks 34.8 Mo–Ge (2.76 Å) and 29.0 Mo–Mo (2.47 to 3.02 Å) bonds per nm², for the two new faces together.", "Another cut of this face gives 2.62 J/m², as the mean of its two sides."]}, "run_times": {"this_property": ["The learned potential PET-OMat, screening and relaxations of candidate slabs, 3 runs (at most 112 atoms): from 31 s (1 face) to 2.4 min (8 faces) on 16 vCPUs (AMD EPYC), summing to 3.9 min.", "r²SCAN relaxation in a fixed cell, 5 runs (cell with vacuum): from 1.9 min (24 atoms, 64 k-points, 5 steps) to 7.8 min (48 atoms, 30 k-points, 5 steps) on 16 vCPUs, summing to 20 min.", "r²SCAN single point (48 atoms, 56 k-points, cell with vacuum): 9 s on one H100 GPU.", "r²SCAN single point, 4 runs: from 30 s (8 atoms, 1,694 k-points) to 6.9 min (8 atoms, 1,848 k-points) on 4 vCPUs, summing to 10 min.", "r²SCAN single point, 4 runs (cell with vacuum): from 36 s (24 atoms, 88 k-points) to 85 s (48 atoms, 64 k-points) on 16 vCPUs (AMD EPYC), summing to 3.3 min.", "Together these used 7.8 vCPU-hours and 9 s of an H100.", "These runs were for 5 cuts of its faces together."]}}